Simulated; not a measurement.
{"material": "VPt on Si(110)", "family": "metallic compounds on silicon and germanium", "design": {"semiconductor": "Si", "face": "(110)", "contact": "VPt"}, "name": "VPt on Si(110)", "semiconductor": "Si", "semiconductor_face": "(110)", "contact": "VPt", "contact_structure": "relaxed from COD 1538690", "contact_space_group": "P4/mmm", "spin": "none, so any magnetic order is left out", "terminating_element": null, "segregated_element": null, "method": "Periodic cells of alternating semiconductor and contact, each with two interfaces and its own orientation of the contact, which takes the strain. The learned potential PET-MAD chose each cell's endings and arrangement. Our DFT code then relaxed all but the semiconductor's middle in r²SCAN (PAW, 480 eV). A barrier joins r²SCAN's Fermi level to the bulk's HSE06 band edges through the electrostatic potential in that middle, with spin–orbit coupling in the valence edge. It and the interface energy are means of the cell's two interfaces. The interface energy is against the bulk semiconductor and the strained contact, whose strain energy is the learned potential's, at the chemical potentials given, which are in the middle of any range that is left free, and against the pure element for any added atoms. That with no reservoir has each cell at the potentials that favour it least, of those that the two crystals allow. A relaxation has settled once its forces are under 0.12 eV/Å and the next step promises under 0.03 eV, or once they are under 0.35 eV/Å and two steps have gained under 0.03 eV.", "check_against_measurements": {"summary": "This method failed its comparison with measurements on such contacts. Against published barriers of 12 compound contacts on Si and Ge, half of them sputtered nitrides and most with one reading, it was 0.30 eV off (root mean square). The difference between two contacts was 0.36 eV off, which is worse than the 0.26 eV of predicting none, and had the right sign in only 7 of 18 pairs that differ by 0.2 eV or more. Three of the nitrides, including the worst miss, had an amorphous layer at the interface, which the calculation lacks, but it fails without them too. SiGe and interface energies are unchecked. So these values are this method's, and aren't known to be a real contact's.", "properties": {}}, "notes": ["every interface is clean and at 0 K; the search lets the outer 3 to 4 Å of each crystal mix, which for a reactive metal can take up most or all of the contact, as that may be only 11 Å thick", "the search is short and can miss the lowest arrangement, and the barriers have no image lowering or band bending", "the k-mesh is shifted to leave out the zone's centre, so states at a band's very edge aren't sampled; a negative barrier means that the Fermi level lies in the band, and its size is rough", "VASP supplied the band edges' small steps from the k-mesh to the true extrema, and the spin–orbit shift"], "caution": "Some of these results are doubtful; see the notes after them.", "electron_barrier_eV": 0.69, "hole_barrier_eV": 0.43, "hse06_band_gap_eV": 1.12, "interface_energy_J_per_m2": 0.24, "interface_energy_with_no_reservoir_J_per_m2": 0.75, "values_are": "means over the cells", "cells_without_a_result": 0, "barrier_standard_error_eV": 0.11, "barrier_standard_error_is": "from these cells' scatter", "chemical_potentials_against_the_elements_eV": {"Si": 0.0, "V": -0.62, "Pt": -0.62}, "cells": [{"contact_face": "(100)", "contact_strains_percent": [1.3, -1.0], "area_angstrom2": 41.8, "formula": "Pt24Si53V20", "electron_barrier_eV": 0.58, "hole_barrier_eV": 0.54, "interface_energy_J_per_m2": 0.2, "rough_electron_barriers_at_the_semiconductors_upper_and_lower_faces_from_the_field_in_its_middle_eV": [0.74, 0.41], "depth_of_the_deepest_atom_whose_bonding_differs_from_the_bulks_angstrom": 3.8, "k_mesh": [4, 4, 1], "largest_force_eV_per_angstrom": 0.147, "relaxation_settled": true, "thickest_mixed_layer_angstrom": 3.0, "contact_atoms": 44, "contact_atoms_over_3.6_angstrom_from_the_semiconductors": 22, "structure_from_the_learned_potential": {"lattice_angstrom": [[3.846, 5.44, 0.0], [-3.846, 5.44, 0.0], [-2.425, -0.923, 39.162]], "species": ["Pt", "Pt", "Pt", "Pt", "V", "V", "V", "V", "Si", "Si", "Pt", "Pt", "Si", "Si", "Pt", "Pt", "Si", "Si", "Si", "Pt", "Si", "Si", "Si", "Si", "Si", "Si", "Si", "Si", "Si", "Si", "Si", "Si", "Si", "Si", "Si", "Si", "Si", "Si", "Si", "Si", "Si", "Si", "Si", "Si", "Si", "Si", "Si", "Si", "Si", "Si", "Si", "Si", "Si", "Si", "Si", "Si", "Si", "Si", "Si", "Si", "Si", "Pt", "Si", "Si", "Pt", "Pt", "Si", "Si", "Si", "V", "V", "V", "V", "Pt", "Pt", "Pt", "Pt", "V", "V", "V", "V", "Pt", "Pt", "Pt", "Pt", "V", "V", "V", "V", "Pt", "Pt", "Pt", "Pt", "V", "V", "V", "V"], "cartesian_positions_angstrom": [[0.118, 7.788, -15.506], [0.117, 5.078, -15.45], [0.119, 10.485, -15.429], [0.118, 2.34, -15.372], [-1.813, 6.46, -14.16], [2.052, 6.46, -14.161], [1.888, 3.724, -13.944], [-1.651, 3.719, -13.94], [0.116, 10.363, -13.008], [0.112, 5.34, -12.947], [0.126, 7.836, -12.885], [0.118, 1.941, -12.556], [2.054, 2.93, -11.505], [-1.8, 2.912, -11.476], [-1.85, 5.289, -11.364], [2.065, 5.302, -11.361], [0.098, 4.907, -9.952], [-3.746, 5.368, -9.818], [-1.111, 7.075, -9.687], [0.267, 2.356, -9.665], [1.442, 7.066, -9.646], [-0.008, 9.587, -7.752], [0.005, 4.061, -7.728], [1.958, 2.672, -7.682], [-1.955, 2.731, -7.623], [-1.914, 6.778, -5.759], [1.923, 6.787, -5.745], [-3.847, 5.445, -5.78], [0.009, 5.436, -5.772], [0.0, 9.519, -3.846], [0.0, 4.08, -3.846], [1.923, 2.72, -3.846], [-1.923, 2.72, -3.846], [-1.923, 6.8, -1.923], [1.923, 6.8, -1.923], [-3.846, 5.44, -1.923], [0.0, 5.44, -1.923], [0.0, 9.519, 0.0], [0.0, 4.08, 0.0], [-1.923, 8.159, 0.0], [-1.923, 2.72, 0.0], [-1.923, 6.8, 1.923], [1.923, 6.8, 1.923], [-3.846, 5.44, 1.923], [0.0, 5.44, 1.923], [0.0, 9.519, 3.846], [0.0, 4.08, 3.846], [-1.923, 8.159, 3.846], [-1.923, 2.72, 3.846], [-1.929, 6.796, 5.757], [1.922, 6.798, 5.793], [-3.847, 5.434, 5.768], [-0.008, 5.435, 5.786], [0.0, 9.474, 7.655], [1.908, 2.722, 7.669], [-0.01, 4.085, 7.726], [-1.922, 2.702, 7.752], [0.037, 0.035, 9.513], [-1.914, 6.89, 9.636], [-0.032, 5.469, 9.648], [1.949, 6.762, 9.677], [1.798, 2.844, 11.546], [-0.317, 4.066, 11.554], [-0.269, 9.846, 11.593], [-0.724, 1.622, 11.766], [-2.233, 4.104, 12.949], [-2.302, 6.569, 13.107], [1.516, 4.475, 13.26], [1.38, 6.962, 13.264], [-0.51, 8.252, 14.156], [3.469, 5.523, 14.284], [-0.389, 5.533, 14.344], [-0.301, 2.787, 14.344], [-2.297, 6.86, 15.64], [-2.323, 4.139, 15.636], [1.558, 6.89, 15.682], [1.544, 4.143, 15.68], [-0.379, 2.785, 16.997], [-0.379, 5.503, 16.987], [-0.384, 8.222, 16.975], [3.463, 5.525, 16.99], [-2.298, 6.868, 18.33], [1.552, 4.152, 18.357], [1.533, 6.869, 18.372], [-2.311, 4.148, 18.336], [-0.382, 2.788, 19.682], [-0.381, 5.503, 19.688], [-0.381, 8.228, 19.688], [3.464, 5.511, 19.689], [-2.304, 6.872, 21.001], [1.54, 4.144, 21.036], [1.542, 6.869, 21.064], [-2.305, 4.145, 21.025], [-0.387, 2.799, 22.396], [-0.38, 5.496, 22.383], [-0.378, 8.238, 22.39], [3.463, 5.497, 22.381]]}, "structure_relaxed_in_r2scan": {"lattice_angstrom": [[3.846, 5.44, 0.0], [-3.846, 5.44, 0.0], [-2.497, -1.038, 39.14]], "species": ["Pt", "Pt", "Pt", "Pt", "V", "V", "V", "V", "Si", "Si", "Pt", "Pt", "Si", "Si", "Pt", "Pt", "Si", "Si", "Si", "Pt", "Si", "Si", "Si", "Si", "Si", "Si", "Si", "Si", "Si", "Si", "Si", "Si", "Si", "Si", "Si", "Si", "Si", "Si", "Si", "Si", "Si", "Si", "Si", "Si", "Si", "Si", "Si", "Si", "Si", "Si", "Si", "Si", "Si", "Si", "Si", "Si", "Si", "Si", "Si", "Si", "Si", "Pt", "Si", "Si", "Pt", "Pt", "Si", "Si", "Si", "V", "V", "V", "V", "Pt", "Pt", "Pt", "Pt", "V", "V", "V", "V", "Pt", "Pt", "Pt", "Pt", "V", "V", "V", "V", "Pt", "Pt", "Pt", "Pt", "V", "V", "V", "V"], "cartesian_positions_angstrom": [[0.189, 7.954, -15.548], [0.225, 5.239, -15.429], [0.228, 10.667, -15.423], [0.204, 2.515, -15.432], [-1.705, 6.613, -14.156], [2.143, 6.58, -14.171], [2.111, 3.881, -14.044], [-1.671, 3.895, -14.06], [0.128, 10.711, -12.897], [0.139, 5.417, -12.9], [0.291, 7.977, -12.958], [0.215, 2.427, -12.782], [2.319, 2.752, -11.564], [-1.735, 2.963, -11.468], [-1.914, 5.332, -11.245], [1.95, 5.099, -11.322], [0.019, 4.805, -9.869], [-3.856, 5.291, -9.793], [-0.819, 7.083, -9.607], [0.589, 2.243, -9.945], [1.898, 6.998, -9.653], [-0.063, 9.556, -7.717], [-0.034, 4.015, -7.67], [1.904, 2.646, -7.707], [-2.01, 2.722, -7.616], [-1.933, 6.776, -5.76], [1.893, 6.784, -5.734], [-3.872, 5.444, -5.772], [-0.017, 5.426, -5.76], [0.0, 9.519, -3.846], [0.0, 4.08, -3.846], [1.923, 2.72, -3.846], [-1.923, 2.72, -3.846], [-1.923, 6.8, -1.923], [1.923, 6.8, -1.923], [-3.846, 5.44, -1.923], [0.0, 5.44, -1.923], [0.0, 9.519, 0.0], [0.0, 4.08, 0.0], [-1.923, 8.159, 0.0], [-1.923, 2.72, 0.0], [-1.923, 6.8, 1.923], [1.923, 6.8, 1.923], [-3.846, 5.44, 1.923], [0.0, 5.44, 1.923], [0.0, 9.519, 3.846], [0.0, 4.08, 3.846], [-1.923, 8.159, 3.846], [-1.923, 2.72, 3.846], [-1.933, 6.794, 5.754], [1.924, 6.793, 5.787], [-3.849, 5.432, 5.761], [-0.008, 5.439, 5.776], [0.004, 9.451, 7.627], [1.901, 2.731, 7.652], [-0.017, 4.084, 7.698], [-1.917, 2.693, 7.728], [0.023, 0.026, 9.46], [-1.934, 6.872, 9.6], [-0.042, 5.478, 9.616], [1.939, 6.757, 9.646], [1.788, 2.875, 11.506], [-0.383, 3.996, 11.449], [-0.27, 9.881, 11.582], [-0.71, 1.585, 11.736], [-2.223, 4.192, 12.946], [-2.275, 6.62, 13.077], [1.506, 4.534, 13.195], [1.361, 7.03, 13.199], [-0.503, 8.331, 14.113], [3.47, 5.532, 14.262], [-0.356, 5.579, 14.338], [-0.288, 2.885, 14.263], [-2.288, 6.904, 15.591], [-2.288, 4.191, 15.624], [1.598, 6.947, 15.626], [1.582, 4.207, 15.65], [-0.346, 2.848, 16.946], [-0.359, 5.563, 16.948], [-0.366, 8.271, 16.948], [3.48, 5.574, 16.973], [-2.288, 6.919, 18.287], [1.56, 4.203, 18.324], [1.558, 6.924, 18.322], [-2.266, 4.196, 18.319], [-0.357, 2.841, 19.643], [-0.358, 5.559, 19.648], [-0.361, 8.28, 19.644], [3.487, 5.554, 19.635], [-2.274, 6.919, 20.955], [1.554, 4.199, 21.01], [1.579, 6.92, 21.012], [-2.299, 4.196, 21.007], [-0.364, 2.856, 22.357], [-0.355, 5.548, 22.342], [-0.357, 8.288, 22.357], [3.485, 5.542, 22.348]]}}, {"contact_face": "(100)", "contact_strains_percent": [1.3, -1.0], "area_angstrom2": 62.8, "formula": "Pt37Si79V30", "electron_barrier_eV": 0.8, "hole_barrier_eV": 0.32, "interface_energy_J_per_m2": 0.28, "rough_electron_barriers_at_the_semiconductors_upper_and_lower_faces_from_the_field_in_its_middle_eV": [0.85, 0.74], "k_mesh": [4, 4, 1], "largest_force_eV_per_angstrom": 0.084, "relaxation_settled": true, "thickest_mixed_layer_angstrom": 2.6, "contact_atoms": 67, "contact_atoms_over_3.6_angstrom_from_the_semiconductors": 39, "structure_from_the_learned_potential": {"lattice_angstrom": [[3.846, 5.44, 0.0], [-7.693, 5.44, 0.0], [2.934, -1.445, 40.016]], "species": ["Pt", "Pt", "Pt", "Pt", "Pt", "Pt", "V", "V", "V", "V", "V", "V", "Pt", "Pt", "Pt", "Pt", "Pt", "Pt", "Si", "Si", "Si", "Si", "Si", "Si", "Si", "Pt", "Si", "Si", "Si", "Si", "Si", "Si", "Si", "Si", "Si", "Si", "Si", "Si", "Si", "Si", "Si", "Si", "Si", "Si", "Si", "Si", "Si", "Si", "Si", "Si", "Si", "Si", "Si", "Si", "Si", "Si", "Si", "Si", "Si", "Si", "Si", "Si", "Si", "Si", "Si", "Si", "Si", "Si", "Si", "Si", "Si", "Si", "Si", "Si", "Si", "Si", "Si", "Si", "Si", "Si", "Si", "Si", "Si", "Si", "Si", "Si", "Si", "Si", "Si", "Si", "Si", "Si", "Pt", "Pt", "Si", "Pt", "Pt", "Pt", "Si", "Si", "Pt", "Si", "Si", "Si", "V", "V", "V", "V", "V", "V", "Pt", "Pt", "Pt", "Pt", "Pt", "Pt", "V", "V", "V", "V", "V", "V", "Pt", "Pt", "Pt", "Pt", "Pt", "Pt", "V", "V", "V", "V", "V", "V", "Pt", "Pt", "Pt", "Pt", "Pt", "Pt", "V", "V", "V", "V", "V", "V"], "cartesian_positions_angstrom": [[-1.836, 3.644, -16.347], [0.746, 4.513, -16.321], [-0.558, 8.136, -16.321], [3.302, 5.414, -16.294], [-3.13, 7.22, -16.297], [-5.699, 6.331, -16.228], [1.441, 6.847, -15.132], [-1.146, 5.89, -15.135], [-3.854, 4.914, -15.105], [-5.058, 8.588, -15.049], [0.058, 2.277, -14.989], [-2.496, 9.458, -14.983], [-1.827, 3.75, -13.668], [0.643, 4.731, -13.578], [3.254, 5.431, -13.569], [-3.052, 6.995, -13.558], [-0.517, 8.091, -13.562], [-5.743, 6.315, -13.36], [-4.477, 8.661, -12.618], [1.526, 6.851, -12.621], [-3.891, 4.908, -12.511], [-2.001, 8.129, -11.676], [-6.85, 4.902, -11.659], [-0.378, 3.953, -11.52], [1.418, 2.383, -11.478], [-2.708, 3.251, -11.115], [-3.704, 5.281, -9.783], [-2.021, 1.446, -9.678], [-1.926, 6.838, -9.666], [-0.037, 5.416, -9.654], [0.001, 0.143, -9.58], [-5.663, 6.738, -9.502], [-3.841, 9.556, -7.723], [-3.822, 4.086, -7.721], [-1.92, 8.19, -7.732], [-0.018, 4.056, -7.717], [-1.939, 2.684, -7.668], [1.958, 2.744, -7.664], [-1.921, 6.815, -5.796], [-5.756, 6.809, -5.759], [-1.925, 1.341, -5.75], [-3.842, 5.443, -5.783], [0.012, 0.008, -5.772], [-0.007, 5.425, -5.785], [-3.846, 4.08, -3.846], [-3.846, 9.519, -3.846], [0.0, 4.08, -3.846], [-1.923, 8.159, -3.846], [1.923, 2.72, -3.846], [-1.923, 2.72, -3.846], [-1.923, 6.8, -1.923], [-5.77, 6.8, -1.923], [-1.923, 1.36, -1.923], [-3.846, 5.44, -1.923], [0.0, 0.0, -1.923], [0.0, 5.44, -1.923], [-3.846, 4.08, 0.0], [-3.846, 9.519, 0.0], [0.0, 4.08, 0.0], [-1.923, 8.159, 0.0], [1.923, 2.72, 0.0], [-1.923, 2.72, 0.0], [-1.923, 6.8, 1.923], [-5.77, 6.8, 1.923], [-1.923, 1.36, 1.923], [-3.846, 5.44, 1.923], [0.0, 0.0, 1.923], [0.0, 5.44, 1.923], [-3.846, 4.08, 3.846], [-3.846, 9.519, 3.846], [0.0, 4.08, 3.846], [-1.923, 8.159, 3.846], [1.923, 2.72, 3.846], [-1.923, 2.72, 3.846], [-1.94, 6.786, 5.755], [-5.773, 6.798, 5.757], [-1.917, 1.364, 5.796], [-3.853, 5.416, 5.78], [0.002, -0.001, 5.775], [-0.009, 5.444, 5.794], [1.887, 2.781, 7.625], [-3.844, 4.008, 7.681], [-3.855, 9.505, 7.714], [-1.936, 8.12, 7.706], [-1.898, 2.685, 7.76], [-0.025, 4.131, 7.76], [-5.762, 6.888, 9.52], [-3.934, 5.38, 9.575], [-7.656, 5.462, 9.622], [-1.983, 6.696, 9.595], [-1.899, 1.449, 9.835], [0.04, 5.44, 9.796], [-2.782, 8.646, 10.641], [-5.503, 8.028, 11.589], [0.199, 3.795, 11.585], [-4.231, 4.487, 11.759], [-1.981, 2.881, 11.772], [3.369, 4.991, 11.994], [-1.326, 7.849, 12.238], [-6.052, 5.906, 12.242], [-0.233, 5.83, 12.923], [-3.687, 8.362, 13.123], [-2.525, 5.02, 13.199], [2.116, 6.553, 13.228], [1.648, 4.194, 14.099], [-3.533, 2.74, 14.257], [-4.689, 6.229, 14.257], [-0.708, 3.498, 14.263], [-7.198, 5.362, 14.437], [-2.011, 7.196, 14.465], [-1.455, 1.26, 15.576], [1.111, 2.151, 15.567], [-4.033, 8.541, 15.59], [-0.139, 5.742, 15.632], [-5.325, 4.037, 15.625], [-2.735, 4.878, 15.63], [-2.082, 7.156, 17.023], [1.746, 4.429, 16.97], [-4.646, 6.255, 16.961], [-3.392, 2.611, 16.967], [-0.824, 3.516, 16.961], [-7.259, 5.341, 17.018], [-5.306, 3.983, 18.34], [-1.466, 1.265, 18.302], [-4.027, 8.51, 18.309], [-2.743, 4.878, 18.33], [-0.171, 5.784, 18.322], [1.103, 2.173, 18.307], [-2.103, 7.149, 19.656], [1.747, 4.434, 19.664], [-4.67, 6.244, 19.662], [-3.389, 2.617, 19.665], [-0.827, 3.526, 19.657], [-7.236, 5.338, 19.649], [-5.305, 3.974, 21.018], [-1.467, 1.265, 20.993], [-4.021, 8.504, 20.994], [-2.75, 4.888, 21.032], [-0.187, 5.795, 21.01], [1.102, 2.166, 20.987], [-2.104, 7.145, 22.356], [1.748, 4.438, 22.308], [-4.674, 6.242, 22.369], [-3.392, 2.612, 22.378], [-0.844, 3.524, 22.325], [-7.223, 5.342, 22.321]]}, "structure_relaxed_in_r2scan": {"lattice_angstrom": [[3.846, 5.44, 0.0], [-7.693, 5.44, 0.0], [2.96, -1.461, 40.033]], "species": ["Pt", "Pt", "Pt", "Pt", "Pt", "Pt", "V", "V", "V", "V", "V", "V", "Pt", "Pt", "Pt", "Pt", "Pt", "Pt", "Si", "Si", "Si", "Si", "Si", "Si", "Si", "Pt", "Si", "Si", "Si", "Si", "Si", "Si", "Si", "Si", "Si", "Si", "Si", "Si", "Si", "Si", "Si", "Si", "Si", "Si", "Si", "Si", "Si", "Si", "Si", "Si", "Si", "Si", "Si", "Si", "Si", "Si", "Si", "Si", "Si", "Si", "Si", "Si", "Si", "Si", "Si", "Si", "Si", "Si", "Si", "Si", "Si", "Si", "Si", "Si", "Si", "Si", "Si", "Si", "Si", "Si", "Si", "Si", "Si", "Si", "Si", "Si", "Si", "Si", "Si", "Si", "Si", "Si", "Pt", "Pt", "Si", "Pt", "Pt", "Pt", "Si", "Si", "Pt", "Si", "Si", "Si", "V", "V", "V", "V", "V", "V", "Pt", "Pt", "Pt", "Pt", "Pt", "Pt", "V", "V", "V", "V", "V", "V", "Pt", "Pt", "Pt", "Pt", "Pt", "Pt", "V", "V", "V", "V", "V", "V", "Pt", "Pt", "Pt", "Pt", "Pt", "Pt", "V", "V", "V", "V", "V", "V"], "cartesian_positions_angstrom": [[-1.84, 3.636, -16.376], [0.741, 4.516, -16.353], [-0.564, 8.13, -16.325], [3.298, 5.41, -16.304], [-3.14, 7.223, -16.303], [-5.706, 6.322, -16.226], [1.432, 6.856, -15.143], [-1.167, 5.886, -15.165], [-3.848, 4.901, -15.111], [-5.083, 8.593, -15.097], [0.07, 2.295, -14.966], [-2.5, 9.444, -15.009], [-1.866, 3.8, -13.708], [0.617, 4.724, -13.611], [3.254, 5.415, -13.587], [-3.019, 6.907, -13.526], [-0.52, 8.117, -13.539], [-5.736, 6.301, -13.373], [-4.481, 8.607, -12.686], [1.54, 6.798, -12.668], [-3.894, 4.892, -12.374], [-2.044, 8.117, -11.676], [-6.866, 4.885, -11.67], [-0.293, 3.955, -11.514], [1.492, 2.41, -11.423], [-2.519, 3.107, -11.185], [-3.756, 5.337, -9.788], [-2.011, 1.416, -9.604], [-1.926, 6.834, -9.666], [-0.039, 5.404, -9.634], [-0.002, 0.117, -9.571], [-5.688, 6.746, -9.452], [-3.84, 9.545, -7.71], [-3.834, 4.08, -7.746], [-1.926, 8.174, -7.728], [-0.035, 4.053, -7.697], [-1.95, 2.684, -7.634], [1.945, 2.76, -7.635], [-1.925, 6.812, -5.789], [-5.762, 6.807, -5.752], [-1.93, 1.334, -5.735], [-3.848, 5.438, -5.799], [0.01, 0.004, -5.771], [-0.014, 5.427, -5.776], [-3.846, 4.08, -3.846], [-3.846, 9.519, -3.846], [0.0, 4.08, -3.846], [-1.923, 8.159, -3.846], [1.923, 2.72, -3.846], [-1.923, 2.72, -3.846], [-1.923, 6.8, -1.923], [-5.77, 6.8, -1.923], [-1.923, 1.36, -1.923], [-3.846, 5.44, -1.923], [0.0, 0.0, -1.923], [0.0, 5.44, -1.923], [-3.846, 4.08, 0.0], [-3.846, 9.519, 0.0], [0.0, 4.08, 0.0], [-1.923, 8.159, 0.0], [1.923, 2.72, 0.0], [-1.923, 2.72, 0.0], [-1.923, 6.8, 1.923], [-5.77, 6.8, 1.923], [-1.923, 1.36, 1.923], [-3.846, 5.44, 1.923], [0.0, 0.0, 1.923], [0.0, 5.44, 1.923], [-3.846, 4.08, 3.846], [-3.846, 9.519, 3.846], [0.0, 4.08, 3.846], [-1.923, 8.159, 3.846], [1.923, 2.72, 3.846], [-1.923, 2.72, 3.846], [-1.948, 6.785, 5.751], [-5.777, 6.806, 5.753], [-1.921, 1.371, 5.789], [-3.864, 5.42, 5.782], [-0.002, 0.01, 5.768], [-0.013, 5.459, 5.775], [1.876, 2.806, 7.605], [-3.865, 4.013, 7.682], [-3.866, 9.528, 7.694], [-1.952, 8.122, 7.69], [-1.907, 2.71, 7.74], [-0.037, 4.151, 7.731], [-5.813, 6.872, 9.459], [-3.969, 5.397, 9.572], [-7.674, 5.462, 9.622], [-2.01, 6.699, 9.598], [-1.92, 1.458, 9.772], [0.015, 5.462, 9.763], [-2.75, 8.667, 10.647], [-5.514, 8.118, 11.458], [0.151, 3.811, 11.57], [-4.247, 4.519, 11.762], [-1.982, 2.851, 11.73], [3.436, 5.015, 12.03], [-1.29, 7.846, 12.24], [-6.02, 6.023, 12.232], [-0.237, 5.82, 12.946], [-3.722, 8.296, 13.075], [-2.524, 4.99, 13.215], [2.106, 6.544, 13.221], [1.685, 4.181, 14.129], [-3.521, 2.741, 14.237], [-4.641, 6.179, 14.262], [-0.697, 3.476, 14.27], [-7.137, 5.335, 14.451], [-2.022, 7.198, 14.448], [-1.457, 1.226, 15.583], [1.112, 2.139, 15.593], [-4.02, 8.5, 15.594], [-0.134, 5.731, 15.638], [-5.296, 4.005, 15.677], [-2.708, 4.851, 15.654], [-2.084, 7.137, 17.023], [1.769, 4.403, 16.956], [-4.643, 6.235, 16.969], [-3.378, 2.596, 16.972], [-0.8, 3.49, 16.941], [-7.241, 5.322, 17.012], [-5.295, 3.962, 18.367], [-1.453, 1.246, 18.315], [-4.012, 8.484, 18.314], [-2.728, 4.861, 18.35], [-0.159, 5.77, 18.326], [1.114, 2.148, 18.321], [-2.085, 7.133, 19.674], [1.766, 4.414, 19.642], [-4.655, 6.226, 19.668], [-3.37, 2.601, 19.666], [-0.812, 3.504, 19.655], [-7.226, 5.318, 19.646], [-5.29, 3.961, 21.036], [-1.453, 1.244, 21.007], [-4.009, 8.49, 20.991], [-2.734, 4.864, 21.048], [-0.168, 5.767, 21.012], [1.117, 2.149, 20.992], [-2.089, 7.123, 22.373], [1.768, 4.422, 22.343], [-4.656, 6.224, 22.421], [-3.38, 2.59, 22.428], [-0.821, 3.516, 22.374], [-7.206, 5.32, 22.358]]}}], "notes_on_the_results": {"notes": ["in all of its cells the two crystals have mixed, so the interface isn't abrupt: the barrier there is that of the mixed layer found, and not of the contact's own crystal and face, and the interface energy includes the heat of that reaction, as far as this thin cell and short search let it go", "the search could add or remove atoms at the chemical potentials given, as if from a reservoir, and the interface energy includes what that gained; had the two crystals been their only source, with pure elements left over, the same cells would give 0.75 J/m², or less if those elements reacted in turn"]}, "run_times": ["structure search with the learned potential PET-MAD, 4 runs (90 to 189 atoms): 410 to 1,208 s each on 16 vCPUs (AMD EPYC, Intel Xeon).", "r²SCAN relaxation in our DFT code, 2 runs (97 to 146 atoms): 136 to 157 s each on 16 vCPUs (AMD EPYC).", "r²SCAN single point in our DFT code (97 atoms): 315 s on 16 vCPUs (AMD EPYC).", "r²SCAN single point in our DFT code (146 atoms): 177 s on 16 vCPUs (AMD EPYC)."]}